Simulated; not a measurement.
{"formula": "C14H16CoN6O4S2", "space_group": "P-1", "property": "magnetic ordering temperature, exchange couplings and magnons", "method": {"name": "r²SCAN+rVV10 fit to collinear orders' energies, with a classical Monte Carlo", "program": "The DFT code and UppASD 6.0.2", "known_error": "On insulators in our tests, it came within a quarter of the measured ordering temperature for 8 of 17, and was mostly too high."}, "notes": ["These values belong to the calculated collinear order, which may well not be the real one, and another order would have others.", "The couplings are from the energies of collinear orders, with the relaxed crystal held. 14 runs were made, in cells of up to 86 atoms. The k-meshes have 12 to 18 points.", "The model leaves out anisotropy, which can hold a collinear order against a small gain.", "The Curie–Weiss temperature is much rougher than an ordering temperature, and can have the wrong sign where couplings compete.", "A coupling's neighbours are the number of such pairs that an atom of its first site has, on average.", "With the same couplings, quantum spins S would have mean-field and Curie–Weiss temperatures (S + 1)/S times as large as these classical ones.", "The remaining notes are on the crystal's structure and ground state.", "Without a U, the gap in r²SCAN+rVV10 of a compound with moments on an open d shell can be several times too narrow.", "r²SCAN+rVV10 can choose the wrong magnetic order, or give one to a crystal that really has none."], "caution": "Some of these results are doubtful; see the notes after them.", "structure": {"cell": {"a": 7.406, "b": 7.944, "c": 8.898, "alpha": 73.88, "beta": 70.25, "gamma": 65.64}, "sites": [["Co", "1a", 0, 0, 0], ["C", "2i", 0.0041, 0.2527, 0.3778], ["C", "2i", 0.0455, 0.1793, 0.2399], ["C", "2i", 0.1537, 0.3167, 0.4021], ["C", "2i", 0.1759, 0.7443, 0.5027], ["C", "2i", 0.2569, 0.8769, 0.6706], ["C", "2i", 0.31, 0.8076, 0.5284], ["C", "2i", 0.4337, 0.7656, 0.0701], ["O", "2i", 0.0521, 0.2401, 0.8587], ["O", "2i", 0.17, 0.3048, 0.5391], ["N", "2i", 0.081, 0.886, 0.7837], ["N", "2i", 0.2728, 0.3818, 0.2689], ["N", "2i", 0.2961, 0.8832, 0.0225], ["H", "2i", 0.0735, 0.2577, 0.7409], ["H", "2i", 0.1628, 0.2679, 0.8709], ["H", "2i", 0.188, 0.1657, 0.1469], ["H", "2i", 0.2096, 0.6923, 0.3923], ["H", "2i", 0.2473, 0.4122, 0.1578], ["H", "2i", 0.3566, 0.9277, 0.6966], ["H", "2i", 0.3805, 0.4232, 0.2782], ["H", "2i", 0.4549, 0.8015, 0.4408], ["S", "2i", 0.3769, 0.4019, 0.8642]], "relaxed_in": "r²SCAN+rVV10", "starting_structure": "a measured one from the Crystallography Open Database"}, "values": {"curie_temperature_K": null, "mean_field_temperature_K": null, "curie_weiss_temperature_K": -0.33, "model_keeps_the_order": false, "magnon_bandwidth_meV": null, "mean_spins_with_what_they_induce_μB": {"Co": 3.0}, "chief_couplings": [{"pair": "Co–Co", "distance_Å": 7.41, "neighbours": 2, "J_meV": -0.05}, {"pair": "Co–Co", "distance_Å": 7.94, "neighbours": 2, "J_meV": 0.0}, {"pair": "Co–Co", "distance_Å": 8.33, "neighbours": 2, "J_meV": 0.02}, {"pair": "Co–Co", "distance_Å": 8.9, "neighbours": 2, "J_meV": 0.0}]}, "ground_state": {"method": "r²SCAN+rVV10", "program": "dft", "energy_above_hull_meV_per_atom": 189, "magnetic_order": "ferromagnetic", "kind_of_order_is_decided_in_this_method": false}, "notes_on_the_results": {"notes": ["They are fitted to E = −Σ J e·e over pairs of unit vectors, so a positive J favours parallel spins. There are 4 couplings, out to 8.9 Å, which take in those of longer bonds. The fit misses the energies by 0.00 meV per spin, where those energies span 0.15 meV per spin. One of the orders lies 0.12 meV per spin below the calculated order.", "All of one atom's couplings add up to: Co −0.08 meV.", "Cooled in UppASD, the model ends in another collinear order, 0.12 meV per spin below this order. In that state the Co–Co pairs at 7.41 Å that are parallel in this order have a mean cosine of −1.00, and the Co–Co pairs at 8.90 Å that are parallel in this order have a mean cosine of −1.00.", "In a classical Monte Carlo (UppASD) the cooled state orders at 0.32 K, against 0.58 K in mean field. Since that state isn't the collinear order that was calculated, neither of its temperatures is given as a value.", "The remaining notes are on the crystal's structure and ground state.", "The magnetic order is undecided, since the lowest states are too close to rank with confidence. The spins lie 7.4 Å or more apart and hardly couple, so they would be paramagnetic at all but the lowest temperatures."]}, "run_times": {"this_property": ["r²SCAN+rVV10 single point, 14 runs (86 atoms, spin-polarised): from 21 s (12 k-points) to 37 s (18 k-points) on 16 vCPUs (AMD EPYC), summing to 6.2 min.", "UppASD, classical Heisenberg Monte Carlo temperature scan with the model's ground state (1 spin and 4 couplings per cell, supercells of some thousands of spins): 40 s on 16 vCPUs (AMD EPYC).", "Together these used 1.8 vCPU-hours."]}}